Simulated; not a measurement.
{"formula": "Bi3RhO7", "space_group": "C222_1", "property": "electric field gradients and quadrupole couplings", "method": {"name": "r²SCAN", "program": "dft", "known_error": "In our tests on 74 crystals, 83 quadrupole couplings of various elements lay typically 10% from the measured ones, and within 25% four times in five, though small ones can be far off."}, "notes": ["The gradients are for atoms at rest. Vzz is the tensor's principal value of largest size. A coupling is the size of eQVzz/h, for the isotope's tabulated quadrupole moment Q (Stone, IAEA, INDC(NDS)-0833, 2021, and for Bi arXiv:2503.19488). A site's number counts its element's sites in the structure's order. The gradients are calculated with harder PAW data than usual, which can change the gradients at elements other than Bi by about a tenth.", "Spin–orbit coupling is left out, which can move the gradients at and beside Bi. In our tests it moved some heavy elements' by next to nothing, and Bi's in Bi₂Se₃ by over half.", "At Rh, O1, O2, O3, O4 and O5, a coarser mesh of k-points may change the gradient by up to a quarter, or by 0.04 × 10²¹ V/m² where it is small."], "caution": "Some of these results are doubtful; see the notes after them.", "values": {"sites": {"Bi1": {"Vzz_1e21_V_per_m2": -7.23, "asymmetry": 0.52, "Vzz_axis": "at 29° to its shortest bond (to O)", "isotope": "209Bi", "quadrupole_coupling_size_MHz": 73.8, "highest_NQR_line_MHz": 12.0}, "Bi2": {"Vzz_1e21_V_per_m2": 8.72, "asymmetry": 0.9, "Vzz_axis": "at 68° to its shortest bond (to O)", "isotope": "209Bi", "quadrupole_coupling_size_MHz": 89.0, "highest_NQR_line_MHz": 13.8}, "Rh": {"Vzz_1e21_V_per_m2": 8.82, "asymmetry": 0.64}, "O1": {"Vzz_1e21_V_per_m2": 3.62, "asymmetry": 0.05, "isotope": "17O", "quadrupole_coupling_size_MHz": 2.24, "highest_NQR_line_MHz": 0.671}, "O2": {"Vzz_1e21_V_per_m2": 6.73, "asymmetry": 0.36, "isotope": "17O", "quadrupole_coupling_size_MHz": 4.17, "highest_NQR_line_MHz": 1.22}, "O3": {"Vzz_1e21_V_per_m2": -1.86, "asymmetry": 0.57, "isotope": "17O", "quadrupole_coupling_size_MHz": 1.15, "highest_NQR_line_MHz": 0.327}, "O4": {"Vzz_1e21_V_per_m2": -8.63, "asymmetry": 0.37, "isotope": "17O", "quadrupole_coupling_size_MHz": 5.34, "highest_NQR_line_MHz": 1.56}, "O5": {"Vzz_1e21_V_per_m2": -4.69, "asymmetry": 0.68, "isotope": "17O", "quadrupole_coupling_size_MHz": 2.9, "highest_NQR_line_MHz": 0.811}}}, "structure": {"cell": {"a": 7.725, "b": 10.521, "c": 7.452}, "sites": [["Bi", "4a", 0.0268, 0, 0], ["Bi", "8c", 0.233, 0.2676, 0.7556], ["Rh", "4a", 0.4998, 0, 0], ["O", "4b", 0, 0.14, 0.25], ["O", "4b", 0, 0.5638, 0.25], ["O", "4b", 0, 0.8578, 0.25], ["O", "8c", 0.1876, 0.3721, 0.0326], ["O", "8c", 0.1991, 0.3775, 0.4696]], "relaxed_in": "r²SCAN", "starting_structure": "a calculated one from the Alexandria database"}, "ground_state": {"method": "r²SCAN", "program": "dft", "energy_above_hull_meV_per_atom": 44, "magnetic_order": "none"}, "notes_on_the_results": {"notes": ["By Löwdin's projections, Bi1's p orbital along the axis of Vzz holds 0.53 electrons, and the two across it 0.53 each on average; Bi2's p orbital along the axis of Vzz holds 0.53 electrons, and the two across it 0.55 each on average. These counts move charge from anions to cations, so they compare only between sites with like neighbours, and to about 0.03 electron. In our tests an imbalance of under 0.2 electron followed the gradient poorly.", "Where the asymmetry is near 1, Vzz's sign and axis say little."]}, "run_times": {"this_property": ["r²SCAN single point with electric field gradients, 2 runs (22 atoms, 800 eV cutoff): 70 s (300 k-points) and 2.1 min (600 k-points) on 16 vCPUs (AMD EPYC).", "r²SCAN single point (22 atoms, 300 k-points): 27 s on 16 vCPUs (AMD EPYC).", "Together these used 60 vCPU-minutes."]}}